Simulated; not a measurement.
{"material": "amorphous Si₄O₅N₂", "defect": "Cl in place of O", "method": "These results are calculated by density functional theory, in the hybrid HSE06 unless a key names another functional. The film is modelled by 6 periodic cells, with no surface, which were chosen from 32 for a low energy, a wide gap and few dangling bonds. First learned NEP potentials quenched them from the melt at about 4 K/ps and a chosen density, with springs against gas molecules, and the learned PET-MAD-S 1.6 annealed those. r²SCAN then aged each by keeping whichever of over 100 local disturbances lowered it, and r²SCAN+rVV10 relaxed it to zero stress. Plain r²SCAN then relaxed its atoms once more. Each site is a random O atom of a cell. The film only relaxes about the defect, and isn't melted or annealed with it, so an impurity that was there during growth may be bonded otherwise. Our plane-wave PAW DFT code relaxed each charge at fixed volume and spin, first in r²SCAN (500 eV) from distorted starts and from the neighbouring charges' structures, and then in HSE06 (450 eV) from the best of those, at the k-point (¼, ¼, ¼), with Γ too for the band edges. Spin–orbit coupling and zero-point motion are left out. Charged cells have Kumagai and Oba's correction, and vertical levels that of Gake et al., both in our own code, with the film's dielectric constants from perturbation theory in r²SCAN, at Γ in one to three of its cells.", "known_error": "In our tests, mostly on vacancies, H and main-group guests in oxides and nitrides, a site's thermodynamic level in HSE06 moved by 0.05 eV in VASP at the same structures (root mean square), by 0.2 in a cell four times as large, and by 0.2 with 60% more starts, which moved a mean of six sites by 0.1. Most hardly moved, and a few by 1 eV or more. Those starts moved HSE06's vertical levels by 0.4 eV, and formation energies in both HSE06 and r²SCAN by 0.2, apart from two sites in Si₃N₄. Where we compared them, HSE06's gaps of such cells lay from about 1.5 eV under measured ones (SiO₂ and AlN) to about 1 over (Nb₂O₅), so whether a level near an edge is in a real film's gap isn't settled.", "check_against_measurements": "We found no measured level of an identified defect in an amorphous nitride. In HSE06, eleven vertical levels in amorphous oxides were 0.9 eV from measured absorption, photoemission and detrapping energies (root mean square), which misses our bar of 0.6, though an absorption also has the attraction that these leave out. The error in a change was 1.2 eV, against 2.1 for predicting none. HSE06's thermodynamic levels in two silicate glasses failed against redox potentials in melts: under 80% of pairs were in order, and changes were worse than predicting none. A melt compensates each charge and these cells don't, and the errors follow the defect's charge, by about 1 eV for each unit.", "warnings": ["Some of these results are doubtful; see the notes after them."], "definitions": "A level is the Fermi level at which two relaxed charges are equal in energy, whatever barrier lies between them. A vertical level keeps the atoms of its first charge, and has no attraction between electron and hole. Each method's edges are its own highest filled and lowest empty levels of the same cell with nothing added. They can be tail states, and they and the film's own traps can lie on the miscoordinated atoms that a fast quench leaves. U is the level at which a charge gains an electron less that at which it loses one. It is given only at sites where every carrier is on or beside the defect, so its mean needn't be the difference of the mean levels. A carrier counts as spread if under about half of it lies in a sphere of 15 atoms' volume. So small a cell can't hold a shallow, hydrogen-like state. A state with no unpaired electron is spin-restricted. Each method has its own state of each charge, which is the lowest that it found, except that one with a spread carrier has to be 0.7 eV lower to count, and one with a carrier trapped elsewhere 0.5 eV. Charges that weren't tried can be lower, as the film itself can trap further carriers. A bond is any contact within 0.45 Å of the covalent radii's sum that no third atom bridges at over 80°. Formation energies have the Fermi level at the method's own valence edge, and exchange atoms with Cl₂ molecules and O₂ molecules. They leave out what the glass itself gained, where undoing the defect shows a gain. An atom's spin or share is that in its Voronoi cell.", "charges_tried": ["+1", "0", "−1"], "site": "1 of 6", "place_angstrom": [4.96, 9.07, 8.33], "bonds_of_the_O_that_was_there_in_r2scan": "Si at 1.60, Si at 1.61 Å", "the_host_cells_atoms_by_number_of_bonds_in_r2scan": {"N": {"3": 20}, "O": {"2": 50}, "Si": {"4": 40}}, "structure_before_relaxing_made_from_the_r2scan_host": {"lattice_angstrom": [[11.574, -0.04, 0.203], [-0.044, 11.236, -0.075], [0.204, -0.074, 11.599]], "positions_angstrom": {"N1": [2.67, 6.9, 1.96], "N2": [1.54, 3.91, 9.04], "N3": [3.67, 4.65, 10.01], "N4": [10.98, 0.37, 2.3], "N5": [0.62, 5.3, 3.11], "N6": [0.27, 7.25, 7.81], "N7": [1.15, 5.14, 0.28], "N8": [6.5, 8.74, 4.16], "N9": [10.29, 5.96, 1.54], "N10": [2.75, 3.07, 4.61], "N11": [1.92, 1.65, 2.44], "N12": [7.87, 10.14, 11.27], "N13": [1.7, 2.28, 6.72], "N14": [1.36, 7.11, 5.52], "N15": [8.42, 1.54, 7.54], "N16": [3.26, 4.47, 2.18], "N17": [1.49, 9.8, 2.0], "N18": [11.43, 2.34, 4.51], "N19": [8.1, 7.32, 2.9], "N20": [2.43, 0.16, 0.03], "O21": [5.03, 6.6, 9.18], "O22": [5.14, 10.23, 11.0], "O23": [9.09, 9.21, 4.62], "O24": [10.49, 8.68, 2.41], "O25": [7.11, 7.86, 7.9], "O26": [2.79, 9.64, 9.6], "O27": [0.71, 4.52, 5.67], "O28": [4.56, 1.7, 6.12], "O29": [4.95, 10.43, 5.58], "O30": [8.1, 6.98, 5.73], "O31": [11.71, 1.29, 11.48], "O32": [6.52, 8.1, 10.41], "O33": [8.93, 1.25, 0.52], "O34": [4.67, 2.24, 2.72], "O35": [6.33, 2.94, 8.44], "O36": [5.36, 6.6, 2.75], "O37": [9.65, 4.29, 3.81], "O38": [0.66, 7.75, 0.39], "O39": [8.67, 1.97, 4.79], "O40": [6.57, 4.82, 10.17], "O41": [9.39, 6.57, 8.12], "O42": [7.19, 5.27, 7.56], "O43": [3.96, 11.08, 2.03], "O44": [6.07, 8.76, 1.37], "O45": [10.72, 8.95, 6.55], "O46": [6.19, 0.11, 3.42], "O47": [8.95, 7.99, 0.44], "O48": [11.11, 3.14, 2.02], "O49": [9.83, 3.55, 6.44], "O50": [6.29, 0.99, 0.99], "O51": [2.81, 6.11, 7.8], "O52": [3.79, 3.86, 7.25], "O53": [8.78, 3.76, 8.95], "O54": [-0.03, 10.13, 4.14], "O55": [10.63, 6.48, 5.3], "O56": [3.46, 11.07, 7.55], "O57": [9.87, 8.58, 9.67], "O58": [10.29, 10.28, -0.01], "O59": [2.61, 8.63, 7.2], "O60": [1.62, 1.22, 9.22], "O61": [2.36, 2.65, 11.34], "O62": [7.38, 11.01, 5.55], "O63": [10.97, 2.32, 8.45], "O64": [6.02, 0.39, 7.92], "O65": [7.38, 1.24, 10.1], "O66": [10.99, 6.29, 10.4], "O67": [3.18, 8.76, 0.27], "O68": [9.99, 0.11, 6.04], "O69": [4.81, 6.0, 0.34], "Si70": [4.82, 0.29, 6.83], "Si71": [9.46, 7.47, 1.89], "Si72": [10.55, 7.19, 9.12], "Si73": [10.32, 9.93, 5.36], "Si74": [7.99, 6.66, 7.31], "Si75": [7.72, 0.6, 11.55], "Si76": [11.48, 6.28, 0.26], "Si77": [3.31, 2.71, 6.21], "Si78": [10.71, 4.64, 2.61], "Si79": [1.83, 5.39, 1.9], "Si80": [1.97, 8.3, 1.23], "Si81": [9.33, 9.21, 11.08], "Si82": [0.55, 5.83, 4.74], "Si83": [7.03, 1.47, 8.54], "Si84": [4.16, 6.0, 1.83], "Si85": [5.09, 5.49, 10.39], "Si86": [9.56, 2.81, 7.87], "Si87": [7.22, 4.23, 8.8], "Si88": [0.19, 1.89, 2.67], "Si89": [10.39, 0.54, 0.69], "Si90": [3.44, 9.58, 8.15], "Si91": [3.52, 10.02, 10.98], "Si92": [2.18, 4.1, 10.68], "Si93": [6.43, 7.84, 2.67], "Si94": [6.4, 9.29, 11.47], "Si95": [2.42, 0.09, 1.76], "Si96": [11.45, 9.98, 2.73], "Si97": [1.88, 7.21, 7.16], "Si98": [5.89, 7.92, 8.93], "Si99": [1.03, 2.44, 8.3], "Si100": [5.31, 0.81, 2.28], "Si101": [11.34, 7.48, 6.39], "Si102": [2.99, 4.64, 8.42], "Si103": [8.55, 0.85, 5.99], "Si104": [1.13, 3.0, 5.26], "Si105": [1.7, 1.26, 10.84], "Si106": [8.04, 8.01, 4.49], "Si107": [6.23, 10.35, 4.61], "Si108": [3.19, 2.88, 2.95], "Si109": [9.87, 3.07, 4.88], "Cl110": [4.96, 9.07, 8.33]}}, "gap_in_hse06_ev": 5.95, "gap_in_r2scan_ev": 4.99, "levels": [{"charges": "+1/0", "above_valence_edge_in_hse06_ev": 2.96, "below_conduction_edge_in_hse06_ev": 2.99, "above_valence_edge_in_r2scan_ev": 2.16, "notes_on_hse06": ["Here the spin changes on the atoms beside the Cl, and hardly on the Cl itself."]}, {"charges": "0/−1", "above_valence_edge_in_hse06_ev": 3.0, "below_conduction_edge_in_hse06_ev": 2.95, "above_valence_edge_in_r2scan_ev": 2.41, "notes_on_hse06": ["Here the spin changes on the atoms beside the Cl, and hardly on the Cl itself."]}], "vertical_levels": [{"from_charge": "0", "to_charge": "+1", "above_valence_edge_in_hse06_ev": 0.83, "below_conduction_edge_in_hse06_ev": 5.12}, {"from_charge": "0", "to_charge": "−1", "above_valence_edge_in_hse06_ev": 5.98, "below_conduction_edge_in_hse06_ev": -0.04, "notes_on_hse06": ["Here it lies within the conduction band."]}, {"from_charge": "−1", "to_charge": "0", "above_valence_edge_in_hse06_ev": 0.91, "below_conduction_edge_in_hse06_ev": 5.04}], "u_by_charge_in_hse06_ev": {"0": 0.05}, "states_in_hse06": [{"charge": "+1", "unpaired_electrons": 0, "lowest_of_the_charges_tried_at_fermi_levels": "below 2.96 eV", "formation_energy_in_hse06_ev": 2.42, "formation_energy_in_r2scan_ev": 3.06, "correction_included_in_hse06_ev": 0.45, "bonds_of_the_added_Cl": "Si at 2.17, Si at 2.17 Å", "unpaired_electrons_tried_in_either_method": [0], "starts": {"HSE06": 1, "r²SCAN": 8}, "largest_force_ev_per_angstrom": 0.023, "relaxed_positions_of_atoms_that_moved_over_0.15_angstrom": {"N6": [0.06, 7.12, 7.83], "N14": [1.39, 7.15, 5.69], "O21": [5.1, 6.43, 9.23], "O22": [5.22, 10.37, 11.4], "O25": [7.24, 7.75, 8.07], "O26": [3.67, 10.03, 9.42], "O28": [4.57, 1.91, 6.16], "O29": [4.92, 10.67, 5.26], "O32": [6.19, 8.34, 10.33], "O40": [6.56, 4.63, 10.18], "O41": [9.29, 6.33, 8.26], "O44": [6.11, 8.57, 1.38], "O46": [6.31, 0.05, 3.18], "O50": [6.33, 1.17, 0.93], "O51": [2.73, 6.27, 8.1], "O52": [3.71, 4.08, 7.22], "O56": [3.29, 11.08, 7.09], "O57": [9.75, 8.48, 9.72], "O59": [2.03, 8.78, 7.75], "O64": [5.89, 0.31, 7.79], "O65": [7.33, 1.04, 10.0], "O67": [3.07, 8.76, 0.0], "Si70": [4.76, 0.39, 6.61], "Si72": [10.42, 7.07, 9.19], "Si74": [7.99, 6.5, 7.35], "Si77": [3.29, 2.87, 6.21], "Si83": [6.96, 1.35, 8.45], "Si85": [5.11, 5.33, 10.46], "Si87": [7.17, 4.09, 8.79], "Si90": [3.21, 9.77, 7.96], "Si91": [3.67, 10.13, 11.01], "Si97": [1.7, 7.22, 7.38], "Si98": [5.93, 7.73, 8.93], "Si107": [6.28, 10.38, 4.44], "Cl110": [4.85, 8.55, 7.24]}}, {"charge": "0", "unpaired_electrons": 1, "carriers": "on or beside the defect", "lowest_of_the_charges_tried_at_fermi_levels": "above 2.96 eV and below 3.00 eV", "formation_energy_in_hse06_ev": 5.38, "formation_energy_in_r2scan_ev": 5.21, "bonds_of_the_added_Cl": "Si at 2.05 Å", "atoms_with_most_spin": [{"atom": "Si98", "spin": 0.65, "from_the_added_atom_angstrom": 2.9, "bonds": "O at 1.61, O at 1.62, O at 1.64 Å"}], "unpaired_electrons_tried_in_either_method": [1], "starts": {"HSE06": 1, "r²SCAN": 14}, "largest_force_ev_per_angstrom": 0.031, "relaxed_positions_of_atoms_that_moved_over_0.15_angstrom": {"N6": [-0.09, 7.05, 7.8], "N14": [1.28, 7.17, 5.7], "O21": [4.98, 6.71, 9.36], "O22": [5.26, 10.15, 11.23], "O25": [6.99, 7.89, 8.0], "O26": [3.58, 9.92, 9.31], "O28": [4.53, 1.95, 6.28], "O29": [4.91, 10.81, 5.23], "O30": [8.11, 7.07, 5.88], "O32": [6.7, 7.96, 10.62], "O41": [9.07, 6.43, 8.4], "O42": [7.0, 5.24, 7.53], "O44": [6.09, 8.68, 1.52], "O46": [6.35, 0.07, 3.2], "O50": [6.3, 1.13, 0.9], "O51": [2.58, 6.32, 8.14], "O52": [3.63, 4.17, 7.2], "O56": [3.25, 11.05, 7.09], "O59": [1.79, 8.84, 7.79], "O64": [5.86, 0.33, 7.81], "O65": [7.34, 1.06, 10.0], "O67": [3.03, 8.72, -0.04], "Si70": [4.71, 0.4, 6.66], "Si72": [10.32, 7.08, 9.21], "Si74": [7.81, 6.64, 7.42], "Si77": [3.25, 2.9, 6.24], "Si83": [6.93, 1.37, 8.47], "Si90": [3.16, 9.63, 7.81], "Si91": [3.68, 10.04, 10.88], "Si94": [6.5, 9.19, 11.63], "Si97": [1.56, 7.27, 7.4], "Si98": [5.91, 8.01, 9.18], "Si101": [11.19, 7.49, 6.39], "Si102": [2.88, 4.78, 8.5], "Si107": [6.27, 10.42, 4.47], "Cl110": [4.41, 8.36, 6.77]}}, {"charge": "−1", "unpaired_electrons": 0, "carriers": "on or beside the defect", "lowest_of_the_charges_tried_at_fermi_levels": "above 3.00 eV", "formation_energy_in_hse06_ev": 8.38, "formation_energy_in_r2scan_ev": 7.63, "correction_included_in_hse06_ev": 0.28, "bonds_of_the_added_Cl": "Si at 2.49 Å", "shortest_new_or_shortened_unbridged_contacts_between_the_films_cations": ["Si90–Si98 at 2.35 Å"], "unpaired_electrons_tried_in_either_method": [0, 2], "starts": {"HSE06": 1, "r²SCAN": 15}, "largest_force_ev_per_angstrom": 0.037, "relaxed_positions_of_atoms_that_moved_over_0.15_angstrom": {"N1": [2.76, 6.94, 1.84], "N6": [0.05, 7.14, 7.82], "N14": [1.34, 7.23, 5.68], "O22": [5.22, 10.32, 11.35], "O25": [6.88, 7.91, 7.9], "O26": [3.52, 10.26, 9.39], "O28": [4.42, 1.65, 6.28], "O29": [5.02, 10.74, 5.07], "O32": [6.29, 8.2, 10.31], "O35": [6.29, 2.81, 8.33], "O40": [6.49, 4.67, 10.11], "O41": [9.13, 6.58, 8.3], "O44": [6.15, 8.56, 1.33], "O46": [6.44, 0.09, 3.05], "O50": [6.28, 1.22, 0.82], "O51": [2.57, 5.97, 7.9], "O55": [10.66, 6.61, 5.24], "O56": [3.58, 10.47, 7.04], "O59": [2.28, 8.51, 8.13], "O62": [7.47, 11.04, 5.32], "O64": [6.01, 0.23, 7.71], "O65": [7.38, 1.06, 9.93], "O67": [3.06, 8.79, -0.05], "O68": [10.04, 0.18, 5.9], "Si70": [4.81, 0.13, 6.59], "Si72": [10.39, 7.15, 9.17], "Si74": [7.8, 6.7, 7.38], "Si82": [0.6, 5.96, 4.77], "Si83": [6.99, 1.34, 8.38], "Si87": [7.13, 4.15, 8.72], "Si90": [3.73, 9.24, 8.1], "Si91": [3.66, 10.16, 10.94], "Si97": [1.76, 7.2, 7.37], "Si98": [5.56, 7.97, 8.85], "Si100": [5.37, 0.9, 2.14], "Si107": [6.37, 10.42, 4.31], "Cl110": [4.37, 7.73, 6.24]}}], "notes_on_the_results": {"warnings": ["HSE06 often shares a hole between two O in silica, as at five of our six sites of Al there, where spin resonance finds it on one."]}}